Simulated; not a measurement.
{"formula": "BaTi(AsO4)2", "space_group": "C2/m", "property": "Seebeck coefficient against doping and temperature", "of": {"carriers": "electrons"}, "method": {"name": "Boltzmann equation at a constant relaxation time, on HSE06's bands with spin–orbit coupling, as our own script fitted them to its levels and r²SCAN's", "program": "The DFT code and BoltzTraP2 26.3.1", "known_error": "In our only tests with gaps over 1 eV in r²SCAN, on three oxides and TiCoSb, whose gaps reach 2.2 eV, it fell short of all 14 measured coefficients, typically by a third."}, "notes": ["BoltzTraP2 interpolated the bands from 247 k-points that symmetry leaves distinct, and misses further points near the edges by about 2 meV.", "Each mass is that of one parabolic band with as many electrons and the same conductivity or Seebeck coefficient.", "While one sign of carrier conducts, the coefficient depends on how the relaxation time changes with energy, and not on its length. The second set of values has scattering in proportion to the density of states, which in doped crystals missed measurements by more, nearly always falling short, and sometimes had the wrong sign.", "The highest power factor is sought among the dopings of 10¹⁷ to 10²¹ per cm³ that give the coefficient the carriers' own sign, and leave the Fermi level within 0.5 eV of the gap.", "Doping only moves the Fermi level in the static crystal's bands, which is crude at 10²¹ per cm³. Phonon drag and polarons are left out, and whether the crystal can be so doped or so heated isn't calculated.", "The remaining notes are on the crystal's structure and ground state.", "In a wide-gap oxide of Ti, V, Nb, Ta, Mo or W, the gap in r²SCAN is typically 0 to 15% below the measured edge of absorption, by our tests."], "caution": "Some of these results are doubtful; see the notes after them.", "values": {"net_doping_per_cm3": [1e+18, 1e+19, 1e+20, 1e+21], "seebeck_coefficient_microvolt_per_K": {"300 K": [-594, -396, -200, -40], "600 K": [-658, -460, -263, -83], "900 K": [-699, -501, -303, -118]}, "seebeck_coefficient_with_scattering_by_density_of_states_microvolt_per_K": {"300 K": [-566, -369, -182, -22], "600 K": [-634, -436, -239, -47], "900 K": [-667, -469, -270, -74]}, "seebeck_coefficient_by_axis_microvolt_per_K": {"best conducting": {"300 K": [-594, -396, -201, -43], "600 K": [-662, -464, -267, -93], "900 K": [-707, -509, -312, -130]}, "second": {"300 K": [-595, -397, -201, -34], "600 K": [-653, -455, -257, -64], "900 K": [-685, -486, -288, -91]}, "third": {"300 K": [-525, -327, -133, -4], "600 K": [-593, -395, -198, -45], "900 K": [-645, -447, -252, -97]}}, "conductivity_over_relaxation_time_1e18_per_ohm_m_s": {"300 K": [0.018, 0.18, 1.7, 14], "600 K": [0.016, 0.16, 1.6, 13], "900 K": [0.014, 0.14, 1.4, 11]}, "conductivity_over_relaxation_time_by_axis_1e18_per_ohm_m_s": {"best conducting": {"300 K": [0.034, 0.34, 3.3, 27], "600 K": [0.03, 0.3, 3.0, 25], "900 K": [0.027, 0.27, 2.7, 23]}, "second": {"300 K": [0.019, 0.19, 1.9, 15], "600 K": [0.017, 0.17, 1.6, 13], "900 K": [0.014, 0.14, 1.4, 10]}, "third": {"300 K": [0.00067, 0.0066, 0.051, 0.13], "600 K": [0.00035, 0.0034, 0.03, 0.13], "900 K": [0.00023, 0.0023, 0.021, 0.12]}}, "fermi_level_above_the_conduction_band_bottom_eV": {"300 K": [-0.12, -0.06, 0.01, 0.17], "600 K": [-0.29, -0.17, -0.04, 0.15], "900 K": [-0.47, -0.29, -0.11, 0.13]}, "conductivity_mass_in_electron_masses": {"300 K": [1.6, 1.6, 1.6, 2.0], "600 K": [1.8, 1.8, 1.8, 2.2], "900 K": [2.0, 2.0, 2.1, 2.5]}, "seebeck_mass_in_electron_masses": {"300 K": [2.2, 2.2, 2.1, 1.3], "600 K": [1.8, 1.8, 1.7, 1.4], "900 K": [1.6, 1.6, 1.6, 1.5]}, "highest_power_factor_over_relaxation_time_1e10_W_per_m_K2_s": {"300 K": 7.2, "600 K": 13, "900 K": 18}, "doping_at_that_power_factor_per_cm3": {"300 K": 1e+20, "600 K": 3e+20, "900 K": 5e+20}, "seebeck_coefficient_at_that_power_factor_microvolt_per_K": {"300 K": -168, "600 K": -173, "900 K": -176}, "gap_of_these_bands_eV": 4.35}, "structure": {"cell": {"a": 8.374, "b": 5.444, "c": 7.82, "beta": 94.44}, "sites": [["Ba", "2a", 0, 0, 0], ["Ti", "2c", 0, 0, 0.5], ["As", "4i", 0.3702, 0, 0.7053], ["O", "4i", 0.226, 0, 0.5433], ["O", "4i", 0.3118, 0, 0.9032], ["O", "8j", 0.0134, 0.2477, 0.3175]], "relaxed_in": "r²SCAN", "starting_structure": "a calculated one from the Materials Project"}, "ground_state": {"method": "r²SCAN", "program": "dft", "energy_above_hull_meV_per_atom": 0, "magnetic_order": "none"}, "notes_on_the_results": {"notes": ["The bands are r²SCAN's, corrected by a fit to HSE06's own levels at 45 k-points. Near the edges the fit misses a point that is left out of it by about 4 meV, on average.", "The bands have a gap of 4.35 eV, against a gap of 3.04 eV in r²SCAN with spin–orbit coupling.", "Within 0.3 eV of their bottom, the conduction bands have minima at the zone-boundary point k = (1, 0, −0.5) (one valley). Here k is in the reciprocal axes of the conventional cell. Valleys with a barrier of under 15 meV between them count as one.", "The values without an axis are for grains of all orientations side by side. In so low a symmetry the axes are the conductivity's principal ones, which are found anew at each doping and temperature. It can conduct under 5% as well along the third as it does at best, so the coefficient there is of little use."]}, "run_times": {"this_property": ["r²SCAN+SOC single point with band energies, 5 runs (12 atoms, 48 k-points): from 8 s (bands at 11 k-points) to 31 s (bands at 72 k-points) on 16 vCPUs, summing to 91 s.", "Gaussian-process model of a hybrid's correction to the bands, 3 runs: 1 to 2 s each on 4 vCPUs (AMD EPYC), summing to 5 s.", "HSE06+SOC single point with band energies, 2 runs (12 atoms, 24 k-points, light settings): 52 s (bands at 19 k-points) and 2.1 min (bands at 15 k-points) on 16 vCPUs.", "BoltzTraP2, band interpolation and Boltzmann transport (12 atoms, 13 bands, 247 irreducible k-points): 8 s on 4 vCPUs (AMD EPYC).", "BoltzTraP2, band interpolation and search for valleys (12 atoms, 13 bands, 247 irreducible k-points): 4 s on 4 vCPUs (AMD EPYC).", "Together these used 73 vCPU-minutes."]}}